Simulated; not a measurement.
{"series": "Pt(cod)* → Pt(cyclo[CH2CH2CHCHCH2CHCHCH])* + H* (cod is 1,5-cyclooctadiene, C8H12), on the clean faces of conductors", "what_changes": "the face", "about": "These values are gathered from the members' own records, and the series may have further members that aren't given here. A pair of members is compared in the methods that have both. The methods disagree on it if two put it in opposite orders, each by more than any stated margin, and it's otherwise too close to tell if one is within that margin. Signs are counted likewise. A percentage is null where the mean size is within the margin. Agreement between methods doesn't show that they're right.", "quantities": [{"quantity": "the reaction's energy, in eV", "methods_and_checks": ["Plane-wave PAW DFT. rev-vdW-DF2 made the structures and vibrations, from starts that learned potentials proposed, and r²SCAN+rVV10, optB88-vdW and RPBE are single points on those structures. optB88-vdW is close kin to rev-vdW-DF2, so their agreement shows little, and RPBE has no dispersion, so it binds large fragments too weakly. A star marks what is adsorbed. Each fragment is alone in its cell on a clean face, where a film that grows is crowded and rough. Energies are electronic, with no zero-point energy unless they say so. Against 9 binding energies of H, O and small molecules on Ru, Rh and Ir, derived from measurements, the mean absolute error was 0.33 eV (29% of the mean size) in rev-vdW-DF2, 0.49 (43%) in r²SCAN+rVV10, 0.33 (29%) in optB88-vdW and 0.29 (25%) in RPBE. In rev-vdW-DF2, all of them were too strong. RPBE's error is mostly that of NH₃ and two alkanes, which it binds too weakly or not at all. In rev-vdW-DF2, 7 differences between them of over 0.2 eV (0.61 on average) were 25% off, and 100% had the right sign. So rev-vdW-DF2 missed our pass mark (0.2 eV and 25%, with differences under 50% off and 85% right in sign). Trends between faces are barely tested. No measured case had a halogen, a precursor or a large ligand, or was on Mo or a compound. In all 26 whole reactions that were checked against tabulated enthalpies (of metal halides, carbonyls and RuO₄), all four methods put the way from the gaseous precursor to the film too far uphill, by a mean 1.6 to 1.9 eV a molecule (47% to 57% of the mean size). Their spread doesn't show this error, and how it's shared among the steps is unknown."], "members": [{"member": "Pt(111)", "rev-vdW-DF2": 0.28, "r²SCAN+rVV10": 0.07, "optB88-vdW": 0.41, "RPBE": 0.87}, {"member": "PtSi(011)", "rev-vdW-DF2": -0.63, "r²SCAN+rVV10": -0.8, "optB88-vdW": -0.61, "RPBE": -0.06}], "agreement": {"margin": 0.05, "all methods but RPBE": {"on_each_member's_sign": {"agree": 2, "disagree": 0}, "on_each_pair's_order": {"agree": 1, "disagree": 0}}, "all methods": {"on_each_member's_sign": {"agree": 2, "disagree": 0}, "on_each_pair's_order": {"agree": 1, "disagree": 0}}, "r²SCAN+rVV10 against rev-vdW-DF2": {"on_each_member's_sign": {"agree": 2, "disagree": 0}, "on_each_pair's_order": {"agree": 1, "disagree": 0}, "mean_difference": -0.19, "mean_absolute_difference_as_percent_of_the_mean_size": 41.8, "mean_absolute_difference_in_changes_between_members_as_percent_of_their_mean_size": 4.4}, "optB88-vdW against rev-vdW-DF2": {"on_each_member's_sign": {"agree": 2, "disagree": 0}, "on_each_pair's_order": {"agree": 1, "disagree": 0}, "mean_difference": 0.075, "mean_absolute_difference_as_percent_of_the_mean_size": 16.5, "mean_absolute_difference_in_changes_between_members_as_percent_of_their_mean_size": 12.1}, "RPBE against rev-vdW-DF2": {"on_each_member's_sign": {"agree": 2, "disagree": 0}, "on_each_pair's_order": {"agree": 1, "disagree": 0}, "mean_difference": 0.58, "mean_absolute_difference_as_percent_of_the_mean_size": 127.5, "mean_absolute_difference_in_changes_between_members_as_percent_of_their_mean_size": 2.2}}}, {"quantity": "the barrier, as the rise from the reactants to the highest of them, the top and the products, in eV", "methods_and_checks": ["Plane-wave PAW DFT. rev-vdW-DF2 made the structures and vibrations, from starts that learned potentials proposed, and r²SCAN+rVV10, optB88-vdW and RPBE are single points on those structures. optB88-vdW is close kin to rev-vdW-DF2, so their agreement shows little, and RPBE has no dispersion, so it binds large fragments too weakly. A star marks what is adsorbed. Each fragment is alone in its cell on a clean face, where a film that grows is crowded and rough. Energies are electronic, with no zero-point energy unless they say so. Against 15 barriers of small molecules on Ru, Rh, Ir and NiAl, derived from measurements (three are those of functionals that match molecular beams, one of them RPBE), the mean absolute error was 0.41 eV (46% of the mean size) in rev-vdW-DF2, 0.50 (55%) in r²SCAN+rVV10, 0.35 (39%) in optB88-vdW and 0.16 (18%) in RPBE. On average rev-vdW-DF2 put the 7 from the gas 0.56 eV (77%) too low, the 5 splittings on the surface 0.29 eV (31%) too low and the 3 recombinations 0.28 eV (22%) too high. In rev-vdW-DF2, 29 differences between them of over 0.2 eV (0.87 on average) were 58% off, and 86% had the right sign. So rev-vdW-DF2 missed our pass mark (0.2 eV and 25%, with differences under 50% off and 85% right in sign). RPBE met it. Trends between faces are barely tested. No measured case had a halogen, a precursor or a large ligand, or was on Mo or a silicide. In all 26 whole reactions that were checked against tabulated enthalpies (of metal halides, carbonyls and RuO₄), all four methods put the way from the gaseous precursor to the film too far uphill, by a mean 1.6 to 1.9 eV a molecule (47% to 57% of the mean size). Their spread doesn't show this error, and how it's shared among the steps is unknown."], "members": [{"member": "Pt(111)", "rev-vdW-DF2": 1.15, "r²SCAN+rVV10": 1.18, "optB88-vdW": 1.16, "RPBE": 1.4}, {"member": "PtSi(011)", "rev-vdW-DF2": 1.13, "r²SCAN+rVV10": 1.22, "optB88-vdW": 1.12, "RPBE": 1.61}], "agreement": {"margin": 0.05, "all methods but RPBE": {"on_each_member's_sign": {"agree": 2, "disagree": 0}, "on_each_pair's_order": {"agree": 0, "disagree": 0, "too_close_to_tell": 1}}, "all methods": {"on_each_member's_sign": {"agree": 2, "disagree": 0}, "on_each_pair's_order": {"agree": 0, "disagree": 0, "too_close_to_tell": 1}}, "r²SCAN+rVV10 against rev-vdW-DF2": {"on_each_member's_sign": {"agree": 2, "disagree": 0}, "on_each_pair's_order": {"agree": 0, "disagree": 0, "too_close_to_tell": 1}, "mean_difference": 0.06, "mean_absolute_difference_as_percent_of_the_mean_size": 5.3, "mean_absolute_difference_in_changes_between_members_as_percent_of_their_mean_size": null}, "optB88-vdW against rev-vdW-DF2": {"on_each_member's_sign": {"agree": 2, "disagree": 0}, "on_each_pair's_order": {"agree": 0, "disagree": 0, "too_close_to_tell": 1}, "mean_difference": 0.0, "mean_absolute_difference_as_percent_of_the_mean_size": 0.9, "mean_absolute_difference_in_changes_between_members_as_percent_of_their_mean_size": null}, "RPBE against rev-vdW-DF2": {"on_each_member's_sign": {"agree": 2, "disagree": 0}, "on_each_pair's_order": {"agree": 0, "disagree": 0, "too_close_to_tell": 1}, "mean_difference": 0.365, "mean_absolute_difference_as_percent_of_the_mean_size": 32.0, "mean_absolute_difference_in_changes_between_members_as_percent_of_their_mean_size": null}}}]}